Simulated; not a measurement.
{"formula": "Nb6InSb", "space_group": "Pm-3", "property": "surface energy and work function", "of": {"face": "(1 1 0)", "termination": "half a plane of InSb, with 2 Nb at 0.94 Å beneath it as cut"}, "method": {"name": "r²SCAN on a slab", "program": "dft", "known_error": "In our r²SCAN tests, work functions were 0.2 eV too low on average and up to 0.7 (37 faces of 16 crystals), and five elements' mean surface energies within 21% of measurement; compounds' are untested."}, "notes": ["The surface stress is rough: in our test on one face of a metal, it went from 0.8 to 1.9 N/m with the mesh and the thickness.", "The cut leaves half of one plane on each side, and a face that ends in a whole plane can have very different values.", "The cut breaks 25.2 Nb–Nb (2.61 to 3.24 Å), 15.1 Nb–In (2.97 Å) and 15.1 Nb–Sb (2.95 Å) bonds per nm², for the two new faces together.", "The slab is bare and stoichiometric. A learned potential (PET-OMat) chose its cut and starting positions, from which r²SCAN relaxed it. A reconstruction may have been missed, and no other thickness was tried.", "The values leave out spin–orbit coupling."], "caution": "Some of these results are doubtful; see the notes after them.", "structure": {"cell": {"a": 5.297}, "sites": [["Nb", "6f", 0.254, 0, 0.5], ["In", "1a", 0, 0, 0], ["Sb", "1b", 0.5, 0.5, 0.5]], "relaxed_in": "r²SCAN", "starting_structure": "a calculated one, made by putting other elements into a structure from the Materials Project or the Crystallography Open Database and relaxing it with the learned potential PET-OMat", "slab": {"atoms": 48, "thickness_A": 11.2, "surface_cell": {"a": 7.49, "b": 10.59, "gamma": 90.0}}}, "values": {"surface_energy_J_per_m2": 2.09, "work_function_eV": 4.23, "tensile_surface_stress_averaged_over_directions_N_per_m": 2.9, "outer_atoms_move_out_from_slab_middle_A": {"Sb": -0.1, "In": 0.04}}, "ground_state": {"method": "r²SCAN", "program": "dft", "energy_above_hull_meV_per_atom": 21, "magnetic_order": "ferromagnetic", "kind_of_order_is_decided_in_this_method": false}, "notes_on_the_results": {"notes": ["The slab loses the crystal's weak moments, of up to 0.05 μB, so its energy is counted from the crystal without them. A run can lose moments even where they would lower its energy, so a slab with moments may be lower.", "Another cut of this face gives 2.06 J/m², as the mean of its two sides.", "Another cut of this face gives 2.1 J/m², as the mean of its two sides.", "The remaining notes are on the crystal's structure and ground state.", "The magnetic order is undecided, since the lowest states are too close to rank with confidence. DFT often gives a metal weak moments that the real one lacks, so this one's may not be real."]}, "run_times": {"this_property": ["The learned potential PET-OMat, first guess at the structure, which DFT may not use (8 atoms): 13 s on 4 vCPUs (Intel Xeon).", "The learned potential PET-OMat, screening and relaxations of candidate slabs, 3 runs (at most 96 atoms): from 51 s (1 face) to 2.0 min (9 faces) on 16 vCPUs, summing to 4.0 min.", "r²SCAN relaxation in a fixed cell, 6 runs (spin-polarised, cell with vacuum): from 2.9 min (24 atoms, 35 k-points, 6 steps) to 25 min (40 atoms, 20 k-points, 7 steps) on 16 vCPUs, summing to 67 min.", "r²SCAN relaxation in a fixed cell (40 atoms, 20 k-points, spin-polarised, cell with vacuum, 8 steps): 17 s on one H100 GPU.", "r²SCAN relaxation in a fixed cell (16 atoms, 49 k-points, spin-polarised, cell with vacuum, 11 steps): 12 min on 4 vCPUs (Intel Xeon 6975P-C).", "r²SCAN single point, 9 runs: from 76 s (16 atoms, 864 k-points) to 10 min (48 atoms, 44 k-points, spin-polarised, cell with vacuum) on 16 vCPUs (Intel Xeon), summing to 30 min.", "r²SCAN single point, 9 runs: from 1.9 min (8 atoms, 1,584 k-points, spin-polarised) to 4.5 min (8 atoms, 1,440 k-points) on 4 vCPUs, summing to 29 min.", "r²SCAN single point, 2 runs (spin-polarised): 6 s (16 atoms, 858 k-points) and 10 s (32 atoms, 66 k-points, cell with vacuum) on one H100 GPU.", "Together these used 30 vCPU-hours and 32 s of an H100.", "These runs were for 6 cuts of its faces together."]}}